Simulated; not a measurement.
{"formula": "CuAs2O4", "space_group": "P4_2/mbc", "property": "the electronic and static permittivities, Born charges and optical vibrations at Γ", "method": {"name": "the dielectric response, starting from the crystal as relaxed in r²SCAN", "program": "our DFT code", "run_in": "r²SCAN, with HSE06's ε∞", "as_run": ["Our DFT code calculated the vibrations at Γ and the Born charges in r²SCAN, from the forces and the Berry phases with atoms moved, for the relaxed crystal, in its magnetic order. Perturbation theory here doesn't take that functional with spin, so the electronic permittivity is HSE06's, on the same structure. In our tests HSE06's electronic permittivity was 5% below the measured one in MnO, and 7 to 25% below PBEsol+U's in four oxides."], "by_quantity": ["birefringence: HSE06, on the structure from r²SCAN, of the electrons alone, at long wavelengths; in size", "electronic permittivity: HSE06, on the structure from r²SCAN", "refractive index: HSE06, on the structure from r²SCAN, of the electrons alone, at long wavelengths"], "in_general": "Perturbation theory gives the electronic permittivity and, except in most magnets, the Born charges. Where it can't take the ground state's functional, another stands in. Harmonic vibrations give the ions' part. Against measurements, r²SCAN's electronic permittivity was typically 5% off (HSE06's 2%), at worst 31% high or 66% low, and the top frequency 3%. Across 120 crystals, r²SCAN's static permittivity was typically 4% off below 20, and 21% above. Our DFT code gives the electrons' response and force constants. A repeat uses VASP. Our own scripts take slopes where runs give only forces or Berry phases, impose symmetry and sum rules, find the modes, and apply Gonze and Lee's formulas."}, "notes": ["Our DFT code calculated the vibrations at Γ and the Born charges in r²SCAN, from the forces and the Berry phases with atoms moved, for the relaxed crystal, in its magnetic order. Perturbation theory here doesn't take that functional with spin, so the electronic permittivity is HSE06's, on the same structure. In our tests HSE06's electronic permittivity was 5% below the measured one in MnO, and 7 to 25% below PBEsol+U's in four oxides."], "values": {"electronic_permittivity": "3.58 (in HSE06, on the structure from r²SCAN)", "static_permittivity": 7.2, "refractive_index": "1.891 (in HSE06, on the structure from r²SCAN)", "birefringence": "0.201 (in HSE06, on the structure from r²SCAN)", "lowest_optical_vibration_at_Γ_in_cm⁻¹": "32 (in r²SCAN)", "highest_vibration_at_Γ_without_the_longitudinal_shift_in_cm⁻¹": "784 (in r²SCAN)", "highest_vibration_at_Γ_with_the_longitudinal_shift_in_cm⁻¹": 784}, "structure": {"cell": {"a": 8.683, "c": 5.543}, "sites": [["Cu", "4d", 0, 0.5, 0.25], ["As", "8h", 0.1587, 0.2035, 0], ["O", "8g", 0.2047, 0.7047, 0.25], ["O", "8h", 0.1222, 0.4039, 0]], "relaxed_in": "r²SCAN", "starting_structure": "a measured one from the Crystallography Open Database"}, "notes_on_the_results": {"notes": ["Electronic permittivity ε∞, with the ions held: 3.32 in the plane of a and b and 4.09 along c, with a mean of 3.58. Well below the gap and above the vibrations, the mean gives a refractive index of 1.891, and the birefringence is 0.201, with the higher index for a field along c.", "Born charges in e, as means over directions: Cu +2.02 (principal values +1.75, +2.05 and +2.24), As +2.73 (principal values +1.62, +2.91 and +3.67), O1 −2.03 (principal values −3.88, −1.61 and −0.61), O2 −1.71 (principal values −2.76, −1.45 and −0.91).", "Static permittivity, with the ions free and the cell held: 6.06 in the plane of a and b and 9.49 along c, with a mean of 7.20. Of the 3.63 that the ions add to the mean, 1.61 comes from the vibration at 487 cm⁻¹ (kinetic energy 85% O and 14% As), 0.33 from that at 380 cm⁻¹ (82% O and 17% As) and 0.33 from that at 705 cm⁻¹ (89% O). The lowest vibration that adds 0.1 or more is at 67 cm⁻¹ (48% As, 30% Cu and 23% O), and adds 0.31. The polar vibrations' mean frequency, weighted by what each adds and taken over inverse squares, is 168 cm⁻¹.", "Optical vibrations at Γ, without the longitudinal shift, run from 32 to 784 cm⁻¹, and number 81. The lowest one's kinetic energy is 72% As and 28% O, and the highest one's 90% O and 10% As. With the field that a long polar wave brings, the polar vibrations reach 777 cm⁻¹ at most, so the highest frequency is still the 784 of one that isn't polar.", "For comparison, the crystal was relaxed again and calculated wholly in PBEsol, with a U of 7 eV on Cu. Its volume there is 1.2% smaller. That gives a mean electronic permittivity of 4.23 and a static one of 8.53, with the lowest vibration at 26 cm⁻¹."]}, "run_times": {"this_calculation": ["Our DFT code, r²SCAN finite-difference Γ-point phonons with their ground state (28 atoms, 45 k-points, spin-polarised): 12 min on 16 vCPUs (Intel Xeon).", "Our DFT code, r²SCAN single point with Berry-phase polarisation, 14 runs (28 atoms, 96 k-points, spin-polarised): 2.0 to 6.6 min each on 16 vCPUs, summing to 59 min.", "Our DFT code, HSE06 single point (28 atoms, 12 k-points, spin-polarised): 52 s on 16 vCPUs (Intel Xeon).", "Our DFT code, HSE06 DFPT permittivity and Born charges with their ground state (28 atoms, 12 k-points, spin-polarised): 15 min on 32 vCPUs (AMD EPYC).", "Our DFT code, PBEsol+U single point, 2 runs (28 atoms, 24 k-points, spin-polarised): 26 to 29 s each on 4 vCPUs (Intel Xeon).", "Our DFT code, PBEsol+U search for the lowest filling of the orbitals (28 atoms, 8 k-points, spin-polarised, light settings): 4.1 min on 4 vCPUs (Intel Xeon).", "Our DFT code, PBEsol+U relaxation, 2 runs (28 atoms, spin-polarised): 20 s (90 k-points, 2 steps) and 21 s (24 k-points, 8 steps) on 16 vCPUs (Intel Xeon).", "Our DFT code, PBEsol+U single point with band energies, 2 runs (28 atoms, 90 k-points, spin-polarised): 17 s (bands at 6 k-points) and 35 s (bands at 25 k-points) on 16 vCPUs (Intel Xeon).", "Our DFT code, PBEsol+U DFPT Γ-point phonons, permittivity and Born charges with their ground state (28 atoms, 54 k-points, 96-point k-mesh for the field's response in a reduced basis, spin-polarised): 29 min on 16 vCPUs (AMD EPYC).", "Together these used 36 vCPU-hours."]}}